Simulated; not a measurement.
{"formula": "ZnGaAl6", "space_group": "P4/mmm", "property": "orbital make-up of the electronic states", "method": {"name": "r²SCAN, with Löwdin's projections of the states", "program": "our DFT code", "known_error": "In our tests on 61 crystals, our DFT code and VASP agreed within 0.05 eV on a centre and 1 point on a share nine times in ten, but another choice of orbitals often changes a share by 10 to 60% of itself, and typically moves a centre by 0.1 eV, or by 0.3 for an early metal's d and 0.7 for a metal's p."}, "notes": ["Our DFT code projects the states on free atoms' orbitals, made orthogonal by Löwdin's method, and our own script averages over energy, so counts and shares are approximate.", "A shell's centre is the mean energy of the middle 80% of its filled states, over all its element's atoms, and its marks are the means around their 10% and 90% points. Its count includes its share of the bonds, so a formally empty shell has one too.", "In our tests against measurement (in arXiv:1505.05245 and arXiv:2007.11150), r²SCAN put the d states of Zn and Cd 1.6 to 3.2 eV too high.", "Energies are from the Fermi level, and states are counted down to −17 eV. A shell may have gaps between its marks, so its centre is a mean and needn't be a level. Weight in a distant band can pull a mark far out, and the centre too.", "Densities of states are of both spins, and are converged to about 5%, except beside narrow peaks and in dips. Those at the Fermi level are averaged over about 0.1 eV, so beside a steep edge they take in its tail.", "The rest of the states lies in shells that aren't named, such as most elements' outer s, or in no orbital, as between the atoms. Most metals' empty p shells aren't projected on, so their neighbours' counts and shares take in part of that weight."], "values": {"filled_shells": {"Zn 3d": {"electrons_per_atom": 9.9, "centre_eV": -7.98, "lower_mark_eV": -8.3, "upper_mark_eV": -7.5}, "Ga 4s": {"electrons_per_atom": 1.1, "centre_eV": -5.9, "lower_mark_eV": -10.6, "upper_mark_eV": -1.2}, "Ga 4p": {"electrons_per_atom": 2.2, "centre_eV": -4.38, "lower_mark_eV": -9.1, "upper_mark_eV": -0.8}, "Al 3p": {"electrons_per_atom": 2.1, "centre_eV": -4.64, "lower_mark_eV": -9.3, "upper_mark_eV": -0.9}}, "states_at_the_fermi_level_per_eV_per_atom": 0.32, "mean_states_per_eV_per_atom_in_ranges_from_the_fermi_level": {"−1.5 to 0 eV": 0.33, "−0.3 to 0 eV": 0.32, "0 to 0.3 eV": 0.35, "0 to 1.5 eV": 0.37}, "shares_at_the_fermi_level_percent": {"Al 3p": 52, "Ga 4p": 9, "Ga 4s": 4, "Zn 3d": 1, "the rest": 35}, "states_at_the_fermi_level_per_eV_per_atom_of_its_element": {"Zn 3d": 0.017, "Ga 4s": 0.093, "Ga 4p": 0.23, "Al 3p": 0.22}}, "structure": {"cell": {"a": 3.987, "c": 7.981}, "sites": [["Zn", "1a", 0, 0, 0], ["Ga", "1b", 0, 0, 0.5], ["Al", "1c", 0.5, 0.5, 0], ["Al", "1d", 0.5, 0.5, 0.5], ["Al", "4i", 0, 0.5, 0.2459]], "relaxed_in": "r²SCAN", "starting_structure": "a calculated one from the Alexandria database"}, "ground_state": {"method": "r²SCAN", "program": "our DFT code", "energy_above_hull_meV_per_atom": 47, "magnetic_order": "none"}, "notes_on_the_results": {"notes": ["Within 1.5 eV of the Fermi level the density of states, per eV and atom and averaged over about 0.1 eV, is highest (0.41) at the upper end of that range. Within 1.5 eV of the Fermi level it is lowest (0.30) at −1.10 eV."]}, "run_times": {"this_property": ["Our DFT code, r²SCAN single point with density of states (8 atoms, 405 k-points, 2,601-point k-mesh for the density of states): 8 s on 16 vCPUs (AMD EPYC)."]}}